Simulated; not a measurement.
{"formula": "K2Pa2PuSe6", "space_group": "C2/m", "property": "plasma frequency and Fermi velocity", "method": {"name": "r²SCAN+rVV10", "program": "The DFT code and BoltzTraP2 26.3.1", "known_error": "In our tests on 28 metals, its plasma frequencies missed the measured ones by 13% in the median and were mostly too high, most of all in the magnets Fe and FeSn, at 1.7 and 2.6 times the measured."}, "notes": ["BoltzTraP2 interpolated the bands from 504 irreducible k-points. The sums over the Fermi surface are at 300 K, without spin–orbit coupling. The plasma frequency is Drude's, unscreened. All electrons are taken to have one mean free path λ, which isn't calculated. Correlations that make electrons heavier are left out.", "In reality an actinide's 5f bands are much changed by spin–orbit coupling and by correlation, which are left out, so these figures are only a rough guide wherever those bands reach the Fermi level.", "These are the figures of the magnetic order that is given, and can change much with that order.", "The remaining notes are on the crystal's structure and ground state.", "Few compounds of Pa have been made, so a missing competing phase is likelier than usual.", "A partly filled 5f shell has several states in r²SCAN, and a calculation can end in one that is up to 0.1 eV per atom above the lowest, with another gap and another ranking of the magnetic orders.", "The ground state's moments on protactinium and plutonium are the spins alone, without the orbital moments that spin–orbit coupling brings. The real moments on protactinium and plutonium, and their order, may be quite different, or they may vanish.", "r²SCAN puts the filled 5f levels of protactinium and plutonium too high and the empty ones too low, which can close a gap, and then makes its magnetic order unreliable.", "r²SCAN+rVV10 can give a metal moments that are too large, or that the real one lacks, and can choose the wrong order."], "caution": "Some of these results are doubtful; see the notes after them.", "values": {"plasma_frequency_eV": 0.33, "rms_fermi_velocity_1e5_m_per_s": 0.7, "resistivity_times_mean_free_path_1e-16_ohm_m2": 335, "lowest_plasma_frequency_eV": 0.16, "highest_plasma_frequency_eV": 0.45, "resistivity_times_mean_free_path_along_best_axis_1e-16_ohm_m2": 182, "resistivity_times_mean_free_path_along_worst_axis_1e-16_ohm_m2": null, "spin_polarisation_of_current_percent": 100}, "structure": {"cell": {"a": 7.329, "b": 12.743, "c": 8.009, "beta": 107.43}, "sites": [["K", "4g", 0, 0.1647, 0], ["Pa", "4h", 0, 0.3346, 0.5], ["Pu", "2c", 0, 0, 0.5], ["Se", "4i", 0.2727, 0, 0.2908], ["Se", "8j", 0.2375, 0.1716, 0.707]], "relaxed_in": "r²SCAN+rVV10", "starting_structure": "a calculated one from the Alexandria database"}, "ground_state": {"method": "r²SCAN+rVV10", "program": "dft", "energy_above_hull_meV_per_atom": 41, "magnetic_order": "ferromagnetic", "kind_of_order_is_decided_in_this_method": false}, "notes_on_the_results": {"notes": ["The plasma frequency is 0.45 eV at 2° from a, 0.32 along b and 0.16 at 2° from the normal to the ab plane, with a root mean square of 0.33.", "The resistivity times λ is 182 × 10⁻¹⁶ Ω m² along a, 348 along b and 1700 normal to the ab plane, with a harmonic mean of 335. A product of over 999 isn't given as a value, since it is only rough, and the k-mesh's noise can make it far too low.", "The mean plasma frequency is 0.33 eV for the majority spin and 0.00 eV for the minority spin, which add in squares. In these sums the two spins have 0.28 and 0.00 states per eV and atom. With one relaxation time, the current's spin polarisation is 100%, in favour of the majority spin.", "A plasma frequency under 0.2 eV may be mostly the k-mesh's noise.", "The remaining notes are on the crystal's structure and ground state.", "The magnetic order is undecided, since the lowest states are too close to rank with confidence.", "Spin–orbit coupling takes the ground state's density of states at the Fermi level from 0.36 to 0.52 per eV per atom. So large a change may come from a sharp peak, and is then unreliable."]}, "run_times": {"this_property": ["r²SCAN+rVV10 single point with band energies, 5 runs (11 atoms, 240 k-points, spin-polarised): from 2.1 min (bands at 72 k-points) to 5.7 min (bands at 320 k-points) on 16 vCPUs, summing to 23 min.", "BoltzTraP2, band interpolation and Boltzmann transport, 3 runs (11 atoms, 10 bands): from 3 s (72 irreducible k-points) to 5 s (504 irreducible k-points) on 4 vCPUs (AMD EPYC), summing to 11 s.", "Together these used 6.2 vCPU-hours."]}}